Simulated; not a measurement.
{"material": "amorphous SiO₂/largely crystalline HfO₂ with an oxide layer of 75% P and 25% Dy", "family": "dipole layers between amorphous silica and largely crystalline hafnia", "design": {"dopant": "Dy", "codopant": "P", "share": 75}, "added_cations_1e14_per_cm2": {"Dy": 1.81, "P": 5.44}, "method": "Learned potentials made this structure. NEP89 quenched the two films, and PET-MAD relaxed them, and then, with every mass set to 25 u, melted the middle of the stack at 5000 K, held it at 3200 K for 4.5 ps, cooled it to 1400 K in 9 ps and then to 100 K, and relaxed it. r²SCAN in our DFT code at 500 eV (PAW, Γ point, dipole correction) then relaxed it for up to 12 steps, towards 0.12 eV/Å. Atoms tagged 0 stayed where the potentials put them, and those tagged 2 moved as one body. The undoped stacks' and crystalline oxides' values were calculated beforehand in our DFT code, with the same PAW files. A threshold shift is the vacuum step of a blank, which is the same stack with a layer of HfO₂, less this stack's. The learned potential is poor for open 4f shells, so it melted Y in place of Dy, and only the DFT relaxation tells the two apart. There Dy is trivalent, with its 4f electrons held in the core, so their levels are left out of the gap. In trials with P alone, no chain of bonds joined the silica to the hafnia in 3 of 16 cells. The shift of such a cell is that of two separate faces with the oxide between them, and not of a bonded gate stack.", "check_against_measurements": "This method missed its check: for six elements, differences between mean shifts were 0.32 V off, where 0.25 was allowed and predicting no change gives 0.44. That supports a large change's direction, and not its size. The other quantities are unchecked. Measured with Dy alone, in other stacks: about −0.25 V from a 1 nm cap, of which an unknown share reached the interface (Van Elshocht et al., Journal of Vacuum Science and Technology B 27, 209, 2009). No measured shift was compared for P.", "limits": "There is no silicon channel, gate metal or fixed charge, and the layer was put at the interface by hand. The potentials have no explicit long-range electrostatics. PET-MAD's energies favour large dipoles more than r²SCAN's do, so it probably exaggerates differences between layers. The slab's free faces can set its gap. The melt's height is fixed by an assumed volume for each oxide, which the added thickness mostly repeats.", "note": "This is one small glass. Its step scatters from glass to glass by 0.6 to 1.2 V, depending on the layer, so only the mean of many is a prediction. A state's shares are as our DFT code divides it among the atoms, and another division would give other shares.", "caution": "Some of these results are doubtful; see the notes after them.", "zero_of_the_shifts": "The blank only adds HfO₂ to HfO₂, which should shift nothing, yet its vacuum step lies 0.26 ± 0.05 V from that of the stack with no layer, for an unknown cause. So the zero of these shifts is unsure by about that much, and those from the blank were mostly more negative than the measured ones.", "threshold_shift_of_all_cells_V": {"mean": -0.463, "standard_error": 0.103, "cells": 126, "mean_from_the_stack_with_no_layer": -0.189}, "r2SCAN": {"vacuum_step_hafnia_less_silica_eV": -2.068, "slab_gap_eV": 3.769, "highest_filled_state_shares": {"Si": 0.04, "O": 0.95, "Hf": 0.0, "P": 0.0, "Dy": 0.0}, "lowest_empty_state_shares": {"Si": 0.0, "O": 0.4, "Hf": 0.6, "P": 0.0, "Dy": 0.0}, "threshold_shift_V": 0.828, "largest_force_left_eV_per_angstrom": 0.11, "dopants": {"Dy": {"effective_coordination_number": 5.75, "oxygen_bond_angstrom": 2.316, "share_of_its_oxygens_on_Si": 0.09, "share_of_its_oxygens_on_Hf": 0.55}, "P": {"effective_coordination_number": 3.89, "oxygen_bond_angstrom": 1.533, "share_of_its_oxygens_on_Si": 0.32, "share_of_its_oxygens_on_Hf": 0.36}}, "Si_O_Si_bridges": 44, "oxygens_on_one_Si": 9, "O_O_bonds": 0}, "structure_from_the_learned_potentials": {"cell_angstrom": [10.5, 10.5, 30.0], "elements": "Si Si O O O O Si Si O Si Si Si O O Si O O O O O Si Si Si O Si Si O O Si Si O Si O O O O O Si Si O O O O O O O O O O O Si O Si O O O Si O O O Si O O O O O O O O Si Si O O O O O Hf Hf Hf O O O Hf O O O O O Hf O Hf O Hf O O O O Hf O O Hf O Hf Hf Hf O O Hf Hf O Hf O O O O O Hf O O O O O Hf Hf Hf O Hf O Hf O O O O O O Hf O O O O O Hf O Hf P O O P O P Dy O O O O O O O P O P O O O O Dy O O O P", "tags": "11101110100010000010101010011111000100001110011001001010010111100110010111211111121212222121212112221222111211222212111221212112221111222222112111111111111111111111111111", "positions_angstrom": [[1.263, 1.476, 10.909], [7.99, 1.204, 9.189], [1.834, 5.64, 9.504], [2.651, 1.291, 7.18], [4.74, 0.552, 19.497], [7.898, 7.596, 12.523], [4.234, 8.43, 12.257], [8.625, 1.405, 6.071], [6.888, 5.426, 11.166], [2.862, 2.906, 7.111], [1.826, 6.92, 8.464], [10.411, 3.842, 6.021], [3.898, 7.627, 13.578], [6.499, 3.457, 7.344], [7.624, 4.631, 7.388], [4.256, 3.054, 6.19], [7.015, 5.874, 6.564], [8.949, 10.359, 5.648], [5.443, 7.654, 11.487], [7.37, 8.236, 5.523], [8.968, 0.924, 12.032], [3.783, 0.12, 7.218], [2.266, 4.1, 9.832], [3.461, 9.398, 6.187], [6.907, 7.058, 11.271], [7.291, 8.768, 8.729], [8.755, 1.414, 7.714], [6.597, 3.559, 13.455], [9.431, 3.687, 12.897], [7.741, 4.204, 10.357], [8.929, 2.202, 13.144], [3.4, 2.916, 12.248], [2.096, 7.242, 5.318], [6.136, 8.044, 7.839], [7.091, 1.838, 5.585], [2.606, 1.606, 11.796], [9.135, 4.276, 6.934], [0.604, 6.722, 5.805], [6.324, 7.329, 6.375], [3.176, 3.6, 8.569], [1.118, 2.93, 10.097], [0.149, 1.08, 11.979], [7.372, 2.653, 9.843], [7.843, 4.937, 8.952], [9.776, 2.42, 5.439], [7.559, 7.852, 10.026], [1.605, 8.324, 9.197], [1.421, 3.504, 6.604], [3.222, 7.095, 7.641], [9.012, 4.12, 11.384], [3.409, 7.758, 6.162], [8.639, 8.682, 7.77], [6.25, 2.034, 12.9], [4.869, 7.239, 5.654], [3.193, 8.916, 11.121], [10.0, 7.893, 5.54], [8.78, 8.806, 6.121], [1.582, 0.268, 9.887], [7.026, 10.352, 8.977], [7.201, 1.079, 12.057], [1.466, 3.561, 14.422], [9.379, 9.301, 17.568], [2.92, 3.297, 13.76], [5.224, 0.85, 6.994], [3.758, 9.966, 8.679], [0.49, 3.936, 13.163], [3.148, 4.134, 11.203], [0.204, 5.249, 5.184], [0.657, 6.54, 7.422], [2.577, 9.513, 9.739], [5.748, 2.313, 6.472], [8.986, 0.761, 10.365], [4.138, 2.836, 20.484], [1.643, 2.492, 21.133], [7.924, 2.51, 24.81], [9.409, 5.813, 20.558], [3.358, 7.636, 20.936], [0.525, 2.215, 19.273], [0.74, 5.094, 17.302], [9.67, 6.193, 17.158], [5.85, 1.158, 14.259], [2.674, 6.014, 24.804], [8.697, 7.666, 20.783], [10.366, 2.513, 24.753], [6.876, 4.257, 19.428], [7.926, 6.008, 24.805], [2.668, 9.514, 24.808], [10.32, 7.765, 22.796], [9.071, 7.762, 24.383], [2.302, 6.366, 17.52], [6.484, 9.51, 23.283], [9.396, 2.812, 20.341], [9.072, 0.759, 24.385], [1.545, 4.092, 19.035], [7.597, 4.256, 22.993], [4.147, 5.653, 20.079], [7.61, 7.551, 19.026], [3.818, 0.761, 24.383], [5.07, 0.76, 22.798], [7.599, 0.757, 22.997], [5.795, 2.396, 19.393], [5.071, 7.759, 22.796], [3.818, 7.763, 24.38], [3.82, 4.262, 24.384], [8.274, 0.847, 20.728], [5.095, 8.013, 19.947], [6.9, 2.413, 21.209], [1.235, 6.015, 23.277], [5.996, 6.195, 19.448], [1.92, 0.65, 19.346], [6.484, 6.009, 23.282], [7.598, 7.761, 22.995], [5.07, 4.26, 22.8], [10.322, 0.761, 22.797], [10.278, 8.477, 20.086], [10.367, 6.014, 24.75], [8.536, 7.808, 16.805], [7.214, 0.939, 19.046], [7.533, 9.505, 21.104], [2.348, 7.765, 22.989], [2.349, 0.764, 22.991], [2.849, 9.506, 21.402], [6.483, 2.507, 23.283], [2.711, 4.336, 20.656], [1.232, 9.514, 23.278], [5.236, 3.216, 17.551], [3.224, 0.879, 20.775], [10.362, 9.514, 24.752], [1.235, 2.513, 23.28], [2.673, 2.514, 24.809], [4.463, 4.852, 15.686], [6.907, 6.082, 21.249], [1.935, 6.107, 21.259], [9.936, 0.519, 19.743], [5.109, 9.51, 24.75], [9.071, 4.258, 24.38], [5.115, 2.51, 24.757], [5.117, 6.014, 24.756], [7.92, 9.51, 24.816], [2.349, 4.263, 22.993], [1.41, 4.727, 15.511], [8.248, 4.323, 20.899], [10.321, 4.259, 22.795], [0.511, 9.624, 18.651], [5.474, 10.165, 14.143], [0.888, 2.236, 15.233], [2.348, 8.197, 19.229], [8.203, 8.75, 13.512], [8.885, 8.198, 14.733], [7.167, 4.606, 14.429], [4.972, 7.27, 15.471], [10.293, 3.201, 17.349], [6.637, 8.3, 16.696], [4.932, 2.451, 12.109], [6.89, 4.008, 15.868], [4.741, 9.675, 15.321], [9.018, 1.504, 15.862], [4.059, 8.1, 17.371], [2.606, 7.85, 17.726], [8.947, 9.88, 12.821], [5.506, 4.42, 16.66], [6.802, 9.273, 14.032], [4.806, 9.949, 12.771], [1.586, 8.744, 17.036], [0.56, 1.001, 17.387], [6.084, 9.422, 18.608], [6.602, 5.982, 14.371], [8.682, 4.612, 14.099], [5.897, 5.707, 17.429], [10.323, 1.912, 16.368]]}, "structure_after_r2SCAN": {"cell_angstrom": [10.5, 10.5, 30.0], "elements": "Si Si O O O O Si Si O Si Si Si O O Si O O O O O Si Si Si O Si Si O O Si Si O Si O O O O O Si Si O O O O O O O O O O O Si O Si O O O Si O O O Si O O O O O O O O Si Si O O O O O Hf Hf Hf O O O Hf O O O O O Hf O Hf O Hf O O O O Hf O O Hf O Hf Hf Hf O O Hf Hf O Hf O O O O O Hf O O O O O Hf Hf Hf O Hf O Hf O O O O O O Hf O O O O O Hf O Hf P O O P O P Dy O O O O O O O P O P O O O O Dy O O O P", "tags": "11101110100010000010101010011111000100001110011001001010010111100110010111211111121212222121212112221222111211222212111221212112221111222222112111111111111111111111111111", "positions_angstrom": [[1.332, 1.467, 10.855], [8.011, 1.192, 9.188], [1.849, 5.644, 9.509], [2.651, 1.291, 7.18], [5.007, 0.503, 19.344], [7.962, 7.56, 12.467], [4.295, 8.427, 12.221], [8.625, 1.405, 6.071], [6.93, 5.4, 11.17], [2.862, 2.906, 7.111], [1.826, 6.92, 8.464], [10.411, 3.842, 6.021], [3.998, 7.619, 13.55], [6.499, 3.457, 7.344], [7.624, 4.631, 7.388], [4.256, 3.054, 6.19], [7.015, 5.874, 6.564], [8.949, 10.359, 5.648], [5.487, 7.641, 11.439], [7.37, 8.236, 5.523], [9.077, 0.881, 11.977], [3.783, 0.12, 7.218], [2.29, 4.112, 9.833], [3.461, 9.398, 6.187], [6.948, 7.031, 11.235], [7.291, 8.768, 8.729], [8.755, 1.414, 7.714], [6.726, 3.527, 13.356], [9.554, 3.646, 12.798], [7.773, 4.188, 10.343], [9.026, 2.173, 13.067], [3.52, 2.871, 12.152], [2.096, 7.242, 5.318], [6.136, 8.044, 7.839], [7.091, 1.838, 5.585], [2.728, 1.574, 11.664], [9.135, 4.276, 6.934], [0.604, 6.722, 5.805], [6.324, 7.329, 6.375], [3.176, 3.6, 8.569], [1.148, 2.943, 10.103], [0.257, 1.043, 11.949], [7.395, 2.637, 9.85], [7.843, 4.937, 8.952], [9.776, 2.42, 5.439], [7.595, 7.829, 9.997], [1.61, 8.315, 9.21], [1.421, 3.504, 6.604], [3.222, 7.095, 7.641], [9.087, 4.108, 11.316], [3.409, 7.758, 6.162], [8.639, 8.682, 7.77], [6.359, 1.997, 12.828], [4.869, 7.239, 5.654], [3.226, 8.925, 11.116], [10.0, 7.893, 5.54], [8.78, 8.806, 6.121], [1.587, 0.258, 9.826], [7.026, 10.352, 8.977], [7.305, 1.005, 12.027], [1.586, 3.494, 14.296], [9.569, 9.259, 17.44], [3.048, 3.199, 13.678], [5.224, 0.85, 6.994], [3.758, 9.966, 8.679], [0.621, 3.875, 13.034], [3.231, 4.127, 11.165], [0.204, 5.249, 5.184], [0.657, 6.54, 7.422], [2.588, 9.505, 9.732], [5.748, 2.313, 6.472], [9.07, 0.761, 10.313], [4.407, 2.782, 20.347], [1.917, 2.436, 20.969], [8.263, 2.464, 24.653], [9.676, 5.761, 20.416], [3.615, 7.59, 20.766], [0.78, 2.166, 19.115], [0.948, 5.045, 17.175], [9.886, 6.147, 17.056], [5.944, 1.144, 14.2], [3.013, 5.968, 24.646], [8.949, 7.604, 20.629], [10.704, 2.466, 24.596], [7.139, 4.21, 19.251], [8.265, 5.962, 24.648], [3.006, 9.467, 24.65], [10.658, 7.719, 22.639], [9.409, 7.715, 24.226], [2.513, 6.315, 17.36], [6.822, 9.463, 23.125], [9.657, 2.758, 20.191], [9.41, 0.712, 24.228], [1.805, 4.04, 18.876], [7.935, 4.21, 22.836], [4.411, 5.603, 19.942], [7.86, 7.493, 18.876], [4.156, 0.714, 24.226], [5.408, 0.713, 22.641], [7.938, 0.711, 22.84], [6.05, 2.35, 19.244], [5.409, 7.712, 22.639], [4.156, 7.716, 24.223], [4.159, 4.215, 24.227], [8.538, 0.803, 20.564], [5.347, 7.97, 19.79], [7.176, 2.376, 21.053], [1.573, 5.968, 23.12], [6.241, 6.149, 19.293], [2.191, 0.609, 19.141], [6.823, 5.962, 23.124], [7.936, 7.715, 22.838], [5.408, 4.214, 22.643], [10.66, 0.714, 22.64], [10.502, 8.422, 19.905], [10.705, 5.967, 24.593], [8.75, 7.752, 16.677], [7.479, 0.902, 18.897], [7.777, 9.462, 20.94], [2.686, 7.719, 22.831], [2.688, 0.718, 22.834], [3.074, 9.461, 21.224], [6.822, 2.46, 23.126], [2.97, 4.286, 20.49], [1.57, 9.468, 23.12], [5.393, 3.166, 17.445], [3.471, 0.831, 20.583], [10.7, 9.468, 24.595], [1.573, 2.467, 23.122], [3.011, 2.467, 24.651], [4.612, 4.78, 15.57], [7.178, 6.025, 21.087], [2.203, 6.052, 21.103], [10.225, 0.464, 19.641], [5.447, 9.463, 24.593], [9.41, 4.212, 24.223], [5.453, 2.463, 24.599], [5.455, 5.967, 24.599], [8.258, 9.464, 24.658], [2.687, 4.217, 22.836], [1.536, 4.669, 15.374], [8.503, 4.273, 20.723], [10.659, 4.213, 22.637], [0.732, 9.578, 18.48], [5.604, 10.14, 14.095], [0.977, 2.181, 15.098], [2.554, 8.123, 19.088], [8.321, 8.713, 13.425], [9.042, 8.155, 14.621], [7.318, 4.556, 14.334], [5.153, 7.226, 15.373], [10.489, 3.161, 17.252], [6.844, 8.216, 16.58], [5.056, 2.42, 12.017], [7.047, 3.946, 15.769], [4.918, 9.637, 15.294], [9.115, 1.506, 15.823], [4.271, 8.04, 17.264], [2.817, 7.793, 17.585], [9.077, 9.821, 12.719], [5.658, 4.361, 16.539], [6.947, 9.276, 13.963], [4.91, 9.928, 12.737], [1.816, 8.695, 16.882], [0.714, 0.947, 17.246], [6.371, 9.38, 18.47], [6.758, 5.935, 14.291], [8.832, 4.562, 14.023], [6.053, 5.65, 17.3], [10.452, 1.878, 16.264]]}, "notes_on_the_results": {"known_limit": "Where our DFT code holds a lanthanide's 4f shell in the core, it uses pslibrary's PAW files with an added f projector. That projector was set by agreement with VASP, so a repeat in VASP isn't wholly independent. "}, "run_times": ["melt and quench of 2 cells with the learned potential PET-MAD, 64 runs (170 atoms): 3,767 to 6,128 s each on 4 vCPUs (AMD EPYC).", "r²SCAN relaxation in our DFT code, 128 runs (170 atoms): 126 to 942 s each on 16 vCPUs (AMD EPYC, Intel Xeon).", "HSE06 single point in our DFT code, 4 runs (170 atoms): 458 to 932 s each on 16 vCPUs (AMD EPYC, Intel Xeon)."]}